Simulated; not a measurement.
{"formula": "Nb2CTeS", "space_group": "P3m1", "property": "band gap", "method": {"name": "HSE06, without phonons or spin–orbit coupling, but for the values that name the coupling", "program": "dft", "known_error": "In our tests HSE06 closed several narrow gaps, of up to 0.3 eV, and an optical one of 0.75 eV. A zero can also be false where the real crystal has a lower symmetry."}, "notes": ["The calculation keeps the crystal's symmetry, so it could miss a gap that needs orbitals or charges to order, or atoms to pair."], "values": {"band_gap_eV": 0.0, "band_gap_with_spin_orbit_eV": 0.0}, "structure": {"cell": {"a": 3.339, "c": 9.181}, "sites": [["Nb", "1a", 0, 0, 0], ["Nb", "1b", "1/3", "2/3", 0.2499], ["C", "1c", "2/3", "1/3", 0.1303], ["Te", "1a", 0, 0, 0.4785], ["S", "1b", "1/3", "2/3", 0.8269]], "relaxed_in": "r²SCAN+rVV10", "starting_structure": "a calculated one from the Open Quantum Materials Database"}, "ground_state": {"method": "r²SCAN+rVV10", "program": "dft", "energy_above_hull_meV_per_atom": 5, "band_gap_eV": 0.0, "band_gap_with_spin_orbit_eV": 0.0, "magnetic_order": "none"}, "notes_on_the_results": {"notes": ["The valence and conduction bands overlap, by at least 0.49 eV.", "When HSE06 is made self-consistent with spin–orbit coupling, any gap is still under 0.05 eV."]}, "run_times": {"this_property": ["HSE06 single point with band energies (5 atoms, 192 k-points, bands at 8 k-points): 22 s on 16 vCPUs (AMD EPYC).", "HSE06 single point (5 atoms, 192 k-points): 12 s on 16 vCPUs (AMD EPYC).", "HSE06+SOC single point with band energies (5 atoms, 192 k-points, bands at 3 k-points): 2.6 min on 16 vCPUs (AMD EPYC).", "Together these used 51 vCPU-minutes."]}}